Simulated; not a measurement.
{"formula": "TlHgPS4", "space_group": "P2_1/m", "property": "spin–orbit splittings at the band edges", "method": {"name": "r²SCAN with spin–orbit coupling", "program": "dft", "known_error": "In our tests on 11 semiconductors with no atom heavier than tellurium, r²SCAN's split-off energies were typically 5% under the measured ones (in Carrier and Wei, arXiv:cond-mat/0403409), while its gaps are usually too narrow, and its spin splittings have had only one test against measurement (Sakano et al., arXiv:1205.3005)."}, "notes": ["The bands, and so the gap, were made self-consistent with spin–orbit coupling, with no atom moved.", "The crystal has an inversion, which with time reversal keeps every level twofold, so no band's spins are split.", "Coordinates of k are in the reciprocal axes of the conventional cell.", "The remaining notes are on the crystal's structure and ground state.", "The gap in r²SCAN+rVV10 is typically 20 to 30% too narrow, by our tests."], "caution": "The crystal's structure or ground state is in some doubt; see the notes after the results.", "structure": {"cell": {"a": 6.111, "b": 6.814, "c": 8.508, "beta": 106.62}, "sites": [["Tl", "2e", 0.2318, 0.25, 0.07], ["Hg", "2e", 0.2307, 0.25, 0.5492], ["P", "2e", 0.8111, 0.25, 0.6994], ["S", "2e", 0.5823, 0.25, 0.4665], ["S", "2e", 0.6675, 0.25, 0.8827], ["S", "4f", 0.0313, 0.0139, 0.7181]], "relaxed_in": "r²SCAN+rVV10", "starting_structure": "a calculated one from the Alexandria database"}, "values": {"r²SCAN_gap_without_the_coupling_eV": 1.4, "r²SCAN_gap_with_the_coupling_eV": 1.36, "valence_top_at": "near k = (0.46, 0, −0.08)", "conduction_bottom_at": "zone-boundary point k = (0, 0, 0.5)", "valence_spin_splitting_meV": 0, "valence_spin_splitting_coefficient_α_eV_Å": 0, "conduction_spin_splitting_meV": 0, "conduction_spin_splitting_coefficient_α_eV_Å": 0}, "ground_state": {"method": "r²SCAN+rVV10", "program": "dft", "energy_above_hull_meV_per_atom": 38, "magnetic_order": "none"}, "notes_on_the_results": {"notes": ["Without the coupling, neither edge is a threefold level that lies clear of the other bands, so no split-off energy is given.", "The remaining notes are on the crystal's structure and ground state.", "The crystal's relaxation moved far from the starting structure.", "The crystal's strongest bonds, judged by their lengths, formed layers before its relaxation, and now form a three-dimensional network."]}, "run_times": {"this_property": ["r²SCAN single point (14 atoms, 30 k-points): 5 s on 4 vCPUs (AMD EPYC).", "r²SCAN single point (14 atoms, 120 k-points): 7 s on 16 vCPUs (Intel Xeon).", "r²SCAN single point with band energies (14 atoms, 30 k-points, bands at 87 k-points): 5 s on 16 vCPUs (AMD EPYC).", "r²SCAN single point with band energies, 2 runs (14 atoms, 30 k-points): 6 s (bands at 11 k-points) and 8 s (bands at 34 k-points) on 4 vCPUs (AMD EPYC).", "r²SCAN+SOC single point with band energies (14 atoms, 30 k-points, with a search for the band edges over many further k-points): 13 s on 16 vCPUs (Intel Xeon).", "Together these used 7.9 vCPU-minutes."]}}